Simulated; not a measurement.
{"formula": "Ti2CN", "space_group": "P4/mmm", "property": "optical response and colour of a metal", "method": {"name": "r²SCAN", "program": "dft", "known_error": "In our tests on 21 metals, its reflectance near 633 nm missed the measured one by 4 percentage points in the median, but by 19 to 28 in copper, TiN and AuAl₂, and in an earlier test by 38 in VN."}, "notes": ["The spectrum is that of independent particles, without local fields or spin–orbit coupling. The free electrons' damping isn't calculated, but taken as 0.1 eV. The transitions between bands are smeared by 0.1 eV, and their lifetimes, which would smooth peaks and dips, are left out.", "A reflectance is a flat surface's at normal incidence, and the colour is that of its mirror reflection in daylight. They and ε are means over polarisations. The film is free-standing and has that mean ε, and the sunlight is AM1.5G. The sphere is far smaller than the wavelength, and a value for a range is a mean over photon energy. The dip is the lowest clear local minimum from 390 to 750 nm, and its place is only rough.", "The lowest plasmon is taken as the first energy at which ε₁ rises through zero with an ε₂ under 2, or under 5 if that zero is sharp. The strongest peak of energy loss can lie far higher. Over 8 eV ε₁ often grazes zero, so the plasmon can be many eV wide, and another zero could have counted. Its energy hasn't been tested against measurement."], "caution": "The crystal's structure or ground state is in some doubt; see the notes after the results.", "values": {"unscreened_plasma_energy_of_free_electrons_eV": 5.95, "least_unscreened_plasma_energy_over_polarisations_eV": 5.82, "polarisation_of_plasmon_and_onset": "none, as they are those of the mean ε", "lowest_plasmon_eV": 12.26, "interband_onset_eV": null, "reflectance_percent": {"450 nm": 36, "550 nm": 31, "633 nm": 31, "650 nm": 32}, "permittivity_at_633_nm": {"ε1": 2.4, "ε2": 6.9}, "dip_in_reflectance": {"wavelength_nm": 580, "reflectance_percent": 31}, "interband_ε2": {"0.5 eV": 23, "0.75 eV": 18, "1 eV": 10, "1.25 eV": 7.5, "1.5 eV": 6.5, "2 eV": 6.5, "3 eV": 12, "5 eV": 11}, "colour_CIELAB": {"L*": 63, "a*": 2, "b*": -6, "C*": 6}, "sunlight_absorbed_by_an_opaque_piece_percent": 47, "daylight_through_a_10_nm_film_percent": 49, "width_of_hyperbolic_range_eV": 0.0, "absorption_of_a_small_sphere_in_water_um2_per_um3": {"400 to 700 nm": 15, "700 to 1350 nm": 12}, "mean_interband_ε2_from_800_to_2500_nm": 12}, "structure": {"cell": {"a": 3.025, "c": 4.275}, "sites": [["Ti", "1a", 0, 0, 0], ["Ti", "1d", 0.5, 0.5, 0.5], ["C", "1b", 0, 0, 0.5], ["N", "1c", 0.5, 0.5, 0]], "relaxed_in": "r²SCAN", "starting_structure": "an ordered model of a disordered alloy, made by putting other elements into a structure from the Materials Project or the Crystallography Open Database and relaxing it with the learned potential PET-OMat"}, "ground_state": {"method": "r²SCAN", "program": "dft", "energy_above_hull_meV_per_atom": 6, "magnetic_order": "none"}, "notes_on_the_results": {"notes": ["The free electrons' plasma energy is 5.95 eV (5.8 across c and 6.2 along c). The mean ε₁ first rises through zero at 1.79 eV, but with an ε₂ of 6.7 that is too damped to count as a plasmon. The lowest zero that is sharp, or has little loss, is the plasmon at 12.26 eV.", "Up to 8 eV, the mean ε₂ of the transitions between bands has a local peak of 13 at 3.4 eV. It is already over 1 at 0.3 eV, the lowest energy that is looked at, so no onset is given. A clear window, in which it stays under 1 just above the plasmon, is looked for only where the plasmon lies under 5 eV.", "At 633 nm, depending on the polarisation, it reflects 33% across c and 28% along c, a contrast of 4 points by the unrounded values.", "Between 0.5 and 5 eV, a small sphere of it in water absorbs with its most prominent peak at 1.65 eV, where its cross-section for each volume is 24 μm² per μm³ and ε is −1.4 + 6.0i for the polarisation that absorbs most. By 5 eV that cross-section has risen further, to 38. The sphere's plasmon needs ε₁ near −3.5 and a small ε₂.", "From 5.68 eV to 6.08 eV, ε₁ is negative for one polarisation and positive for another, and that is the widest of several such stretches. But to count as hyperbolic it has to be larger in size than ε₂ in both, and no such range is 0.05 eV wide. Within that stretch it comes nearest at 5.85 eV, where ε is 0.94 + 10i across c and −0.87 + 9.8i along c.", "The remaining notes are on the crystal's structure and ground state.", "The crystal lies 6 meV per atom above another structure of this formula, one from our own calculations in space group I4_1/amd."]}, "run_times": {"this_property": ["r²SCAN single point with independent-particle optics (4 atoms, 1,372 k-points, 25 empty bands): 3.6 min on 4 vCPUs (AMD EPYC)."]}}